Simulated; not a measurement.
{"formula": "MgZr3Ni8", "space_group": "R3m", "property": "optical response and colour of a metal", "method": {"name": "r²SCAN", "program": "dft", "known_error": "In our tests on 21 metals, its reflectance near 633 nm missed the measured one by 4 percentage points in the median, but by 19 to 28 in copper, TiN and AuAl₂, and in an earlier test by 38 in VN."}, "notes": ["The spectrum is that of independent particles, without local fields or spin–orbit coupling. The free electrons' damping isn't calculated, but taken as 0.1 eV. The transitions between bands are smeared by 0.1 eV, and their lifetimes, which would smooth peaks and dips, are left out.", "A reflectance is a flat surface's at normal incidence, and the colour is that of its mirror reflection in daylight. They and ε are means over polarisations. The film is free-standing and has that mean ε, and the sunlight is AM1.5G. The sphere is far smaller than the wavelength, and a value for a range is a mean over photon energy.", "The lowest plasmon is taken as the first energy at which ε₁ rises through zero with an ε₂ under 2, or under 5 if that zero is sharp. The strongest peak of energy loss can lie far higher. Over 8 eV ε₁ often grazes zero, so the plasmon can be many eV wide, and another zero could have counted. Its energy hasn't been tested against measurement."], "values": {"unscreened_plasma_energy_of_free_electrons_eV": 2.26, "least_unscreened_plasma_energy_over_polarisations_eV": 1.97, "polarisation_of_plasmon_and_onset": "across c", "lowest_plasmon_eV": 15.15, "interband_onset_eV": null, "reflectance_percent": {"450 nm": 57, "550 nm": 61, "633 nm": 64, "650 nm": 64}, "permittivity_at_633_nm": {"ε1": -7.7, "ε2": 25}, "interband_ε2": {"0.5 eV": 102, "0.75 eV": 69, "1 eV": 52, "1.25 eV": 52, "1.5 eV": 41, "2 eV": 24, "3 eV": 16, "5 eV": 8.5}, "plasmonic_quality_−ε1/ε2_at_633_nm": 0.31, "colour_CIELAB": {"L*": 82, "a*": 1, "b*": 4, "C*": 4}, "sunlight_absorbed_by_an_opaque_piece_percent": 35, "daylight_through_a_10_nm_film_percent": 20, "width_of_hyperbolic_range_eV": 0.0, "absorption_of_a_small_sphere_in_water_um2_per_um3": {"400 to 700 nm": 14, "700 to 1350 nm": 3.3}, "mean_interband_ε2_from_800_to_2500_nm": 60}, "structure": {"cell": {"a": 4.845, "c": 23.833}, "sites": [["Mg", "3a", 0, 0, 0], ["Zr", "3a", 0, 0, 0.1225], ["Zr", "3a", 0, 0, 0.5074], ["Zr", "3a", 0, 0, 0.6341], ["Ni", "3a", 0, 0, 0.317], ["Ni", "3a", 0, 0, 0.8167], ["Ni", "9b", 0.165, 0.835, 0.4002], ["Ni", "9b", 0.1676, 0.8324, 0.899]], "relaxed_in": "r²SCAN", "starting_structure": "a calculated one from the Alexandria database"}, "ground_state": {"method": "r²SCAN", "program": "dft", "energy_above_hull_meV_per_atom": 17, "magnetic_order": "none"}, "notes_on_the_results": {"notes": ["The free electrons' plasma energy is 2.26 eV (2.4 across c and 2.0 along c). The plasmon is given for light polarised across c, where the crystal conducts best. That polarisation's ε₁ first rises through zero at 0.53 eV, but with an ε₂ of 95 that is too damped to count as a plasmon. The lowest zero that is sharp, or has little loss, is the plasmon at 15.15 eV.", "For light polarised across c, the ε₂ of the transitions between bands is already over 1 at 0.3 eV, the lowest energy that is looked at, so no onset is given. A clear window, in which it stays under 1 just above the plasmon, is looked for only where the plasmon lies under 5 eV.", "The absorption of a small sphere of it in water has no strong, clear peak between 0.5 and 5 eV, but rises to 62 μm² per μm³ by 5 eV. The sphere's plasmon needs ε₁ near −3.5 and a small ε₂.", "From 0.83 eV to 0.96 eV, ε₁ is negative for one polarisation and positive for another, and that is the widest of several such stretches. But to count as hyperbolic it has to be larger in size than ε₂ in both, and no such range is 0.05 eV wide. Within that stretch it comes nearest at 0.88 eV, where ε is −7.1 + 56i across c and 6.7 + 50i along c."]}, "run_times": {"this_property": ["r²SCAN single point with independent-particle optics (12 atoms, 392 k-points, 203 bands, k·p interpolation between the k-points): 2.9 min on 4 vCPUs (AMD EPYC)."]}}